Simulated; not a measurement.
{"title": "Diffusion of Ni through TiSi, by Ti vacancies", "series": ["Guests in TiSi, on the Ti site", "Ni in silicides, on a metal's site"], "method": "Plane-wave PAW DFT in our DFT code, in a neutral periodic cell of the ideal crystal, of fixed size, at 0 K, with no zero-point energy or spin–orbit coupling. The learned potential PET-MAD-S 1.6 proposed starting structures, and gives none of the values. r²SCAN relaxed them with quicker settings: a 2×2×2 k-mesh, a smearing of 0.2 eV, coarser grids, larger cores for a host's late metals, and plane waves that fade out around 390 eV. r²SCAN's energies are single points at those structures, on a 6×6×5 mesh (interpolated from a coarser one) with that cutoff at 510 eV and a search for lower electronic and magnetic states, and are extrapolated from a smearing of 0.1 eV to none. PBEsol, RPBE and optB86b-vdW gave single points on the coarse mesh, with spin only where r²SCAN has moments and with those structures stretched to each one's own lattice, and take r²SCAN's correction for the mesh.", "search": "The potential found 18 forms and tried 67 paths between them. r²SCAN then made 15 relaxations, screened the saddles that could matter by single points, and made 12 climbing-image elastic bands, from bent starts. No saddle's vibrations were calculated. The search allows one vacancy, within 5.8 Å of the guest, and at most one host atom on a wrong site, so it leaves out clusters of vacancies. This is diffusion through the perfect lattice, while in a real film grain boundaries are often much faster.", "definitions": "The migration barrier is the highest saddle of the lowest path found on which the guest can travel without end, over the defect's lowest form. The pair has to travel as a whole, so the vacancy must also get round the guest, or leave it and come back. A binding energy is positive where the two attract. The activation energies are the highest saddle over the lone guest on its site, with and without the cost of making the vacancy, and hold at low temperature while few guests are paired. But where a vacancy costs less than the binding energy, most guests on these sites are paired in equilibrium, so the one with equilibrium vacancies counts from the pair, and equals the migration barrier. Clusters aren't allowed for. A guest that prefers another sort of site has to pay that difference too. A removed host atom goes to a reservoir at either of two limits. Each is where the host meets that pure element (hexagonal close-packed Ti; diamond-cubic Si) or, if that comes first, where the other element's vacancies cost nothing. Each method has its own limits, which are named as in r²SCAN. These are outer bounds, which ignore antisites, the host's other compounds and any that the guest would form. A relaxation volume is by how much the defect would swell the crystal at a fixed shape (which the bulk modulus also assumes), and directions are on the conventional cell's three axes.", "known_errors": "Against measurements, the main method's activation energies with equilibrium vacancies, taken at a pure element's chemical potential or midway between the two and not at these records' narrower limits, were 51% off on average (2.25 eV, and at worst 101% too high, for Mo in MoSi₂) for 10 cases in TiC, ZrC, NbC, NiAl, MoSi₂, TiSi₂, CoSi₂ and TiN, and 9 were too high. That misses our mark for the values. The other functionals erred alike. The cell's size and the search's limits explain a part. The rest, which wasn't tested, is probably that real samples are off stoichiometry, and diffuse by clusters of defects or along boundaries. So diffusion in a real film may be many decades faster. The barrier wasn't checked apart from the other terms. In tests, a final mesh 1.6 times as dense moved 9 barriers by 0.01 eV on average (0.4% of their size, and 0.03 eV at most), and 21 vacancies' formation energies by 0.03 eV on average (1.4% of their size, and 0.13 eV at most). Cells of twice the size moved 14 barriers by 0.09 eV on average (3.0% of their size, and 0.39 eV at most), and 12 vacancies' formation energies by 0.07 eV on average (2.3% of their size, and 0.29 eV at most). VASP in our DFT code's place moved 7 barriers by 0.01 eV on average (0.3% of their size, and 0.02 eV at most), and 4 vacancies' formation energies by 0.01 eV on average (0.3% of their size, and 0.02 eV at most). The search can miss a lower path or form. Of 53 routes that a test searched again, twice as hard and with other potentials, 4 ended with a saddle or a resting form over 0.1 eV lower, and 2 with one that much higher, by up to 23% of the barrier. Binding energies are less sure in proportion. The denser mesh moved 7 of them by 0.03 eV on average (9% of their size, and 0.06 eV at most), and the larger cells moved 10 by 0.04 eV (10%, and 0.14 eV at most).", "host": {"name": "TiSi", "structure": "FeB type", "space_group": "Pnma (62)", "r²SCAN lattice constants, Å": [6.507, 3.631, 4.99], "r²SCAN bulk modulus, GPa": 155, "supercell": "96 sites, at least 11.91 Å from their images", "formation energy, eV per atom": {"r²SCAN": -0.8, "PBEsol": -0.85, "RPBE": -0.74, "optB86b-vdW": -0.77}, "r²SCAN mean Bader charges, e": {"Ti": 1.26, "Si": -1.26}, "r²SCAN chemical potentials, in eV from the pure elements'": {"Ti-rich": {"Ti": 0.0, "Si": -1.61}, "Si-rich": {"Ti": -1.61, "Si": 0.0}}}, "values": {"migration barrier, eV": {"r²SCAN": 3.22, "PBEsol": 3.21, "RPBE": 2.99, "optB86b-vdW": 3.13}, "vacancy's formation energy, eV": {"against pure Ti": {"r²SCAN": 3.43, "PBEsol": 3.44, "RPBE": 3.09, "optB86b-vdW": 3.26}, "Ti-rich": {"r²SCAN": 3.43, "PBEsol": 3.44, "RPBE": 3.09, "optB86b-vdW": 3.26}, "Si-rich": {"r²SCAN": 1.82, "PBEsol": 1.74, "RPBE": 1.61, "optB86b-vdW": 1.71}}, "activation energy with equilibrium vacancies, eV": {"Ti-rich": {"r²SCAN": 6.26, "PBEsol": 6.31, "RPBE": 5.77, "optB86b-vdW": 6.04}, "Si-rich": {"r²SCAN": 4.65, "PBEsol": 4.6, "RPBE": 4.29, "optB86b-vdW": 4.49}}, "binding energy of the lowest pair, eV": {"r²SCAN": 0.39, "PBEsol": 0.35, "RPBE": 0.32, "optB86b-vdW": 0.35}, "activation energy at a fixed concentration of vacancies, eV": {"r²SCAN": 2.84, "PBEsol": 2.86, "RPBE": 2.67, "optB86b-vdW": 2.78}, "r²SCAN binding energy of a pair 5.02 Å apart, partly with the quicker settings, eV": 0.07, "the path's highest hop that moves the guest": {"in which": "the guest moves 3.19 Å", "its top over the lowest pair, eV": {"r²SCAN": 0.85, "PBEsol": 0.9, "RPBE": 0.8, "optB86b-vdW": 0.86}}, "directions": "That barrier is for travel along [0 1 0] or any equivalent. A vacancy that goes further than 5.8 Å from the guest wasn't tried, and might open more directions at that barrier.", "migration barrier in all three dimensions (an upper bound), eV": {"r²SCAN": 3.68, "PBEsol": 3.71, "RPBE": 3.41, "optB86b-vdW": 3.58}, "agreement": "r²SCAN, PBEsol, RPBE and optB86b-vdW put the migration barrier from 2.99 to 3.22 eV, a spread of 7% of r²SCAN's value."}, "rates": {"about": "Each is log₁₀ of a rate in s⁻¹, as ν exp(−E/kT) with that functional's energy. ν is 5.5 THz, the frequency in a sine-shaped well of the limiting hop's r²SCAN height, length and mass. That leaves out the entropy and the number of equivalent hops, which can add two or more decades, and an error of 0.1 eV is 0.75 decades at 400 °C.", "one pair's passages over the highest saddle": {"100 °C": {"r²SCAN": -30.8, "PBEsol": -30.6, "RPBE": -27.7, "optB86b-vdW": -29.5}, "400 °C": {"r²SCAN": -11.4, "PBEsol": -11.3, "RPBE": -9.7, "optB86b-vdW": -10.7}, "800 °C": {"r²SCAN": -2.4, "PBEsol": -2.3, "RPBE": -1.3, "optB86b-vdW": -2.0}}}, "the lowest form, in r²SCAN": {"form": "The guest is on a site of Ti, 0.1 Å from its centre. Empty site: Ti (3.2 Å from the guest).", "guest's nearest atoms' distances, Å": {"Si": [2.44, 2.45, 2.48, 2.51, 2.55, 2.66, 2.76], "Ti": [3.16]}, "guest's Bader charge, e": -0.1, "guest's Bader volume, Å³": 13.4, "guest's moment, μB": 0.0, "relaxation volume, Å³": -6.5, "atoms around the guest (x y z from it, Å)": "Si -1.00 0.03 -2.23; Si 1.69 1.77 0.13; Si 1.68 -1.82 0.14; Si -1.44 1.75 1.08; Si -1.42 -1.79 1.13; Si 2.31 -0.02 -1.31; Si -0.90 -0.01 2.61; Ti 0.87 -1.82 -2.43; Ti 0.91 1.81 -2.45; Ti 0.89 1.79 2.56; Ti -2.38 -1.86 -1.22; Ti 0.90 -1.85 2.56; Ti 3.18 -0.03 1.29"}, "the highest saddle, in r²SCAN": {"on a hop in which": "an atom of Ti moves 3.22 Å", "that atom's nearest atoms' distances, Å": {"Si": [2.33, 2.33, 2.99, 3.0, 3.01], "Ti": [2.93, 2.98, 3.01]}, "guest's nearest atoms' distances, Å": {"Si": [2.45, 2.46, 2.49, 2.5, 2.55, 2.64, 2.68], "Ti": [3.19]}, "guest's Bader charge, e": -0.1, "guest's Bader volume, Å³": 13.2, "guest's moment, μB": 0.0, "relaxation volume, Å³": -0.3, "atoms around the guest (x y z from it, Å)": "Si -1.38 1.76 1.01; Si 1.71 1.77 0.03; Si -1.37 -1.80 1.04; Si -0.69 0.08 -2.40; Si 1.69 -1.91 0.11; Si 2.38 -0.15 -1.14; Si -0.87 -0.01 2.54; Ti 0.93 1.80 2.46; Ti -2.29 -1.79 -1.33; Ti 0.94 -1.86 -2.48; Ti 0.92 -1.84 2.51; Ti -2.33 1.81 -1.35; Ti 3.21 -0.04 1.25; Ti -3.27 -0.01 1.12"}, "path": {"about": "Energies here are r²SCAN's with the quicker settings, over form A, which is the lowest with the final ones. These hops can be repeated without end, and each round advances the guest by 3.63 Å along [0 1 0] on average.", "forms": {"A": {"energy, eV": 0.0, "form": "The guest is on a site of Ti, 0.1 Å from its centre. Empty site: Ti (3.2 Å from the guest)."}, "B": {"energy, eV": 0.1, "form": "The guest is on a site of Ti, 0.12 Å from its centre. Empty site: Ti (3.2 Å from the guest)."}, "C": {"energy, eV": 0.28, "form": "The guest is on a site of Ti, 0.01 Å from its centre. Empty site: Ti (5.0 Å from the guest)."}, "D": {"energy, eV": 0.12, "form": "The guest is on a site of Ti, 0.05 Å from its centre. Empty site: Ti (3.3 Å from the guest)."}, "E": {"energy, eV": 0.2, "form": "The guest is on a site of Ti, 0.21 Å from its centre. Empty site: Ti (3.4 Å from the guest)."}}, "hops": [{"from": "B", "to": "C", "in which": "an atom of Ti moves 3.22 Å", "top, eV": 3.18}, {"from": "C", "to": "B", "in which": "an atom of Ti moves 3.22 Å", "top, eV": 3.18}, {"from": "B", "to": "D", "in which": "the guest moves 3.19 Å", "top, eV": 0.86}, {"from": "D", "to": "E", "in which": "an atom of Ti moves 3.25 Å", "top, eV": 3.06}, {"from": "E", "to": "D", "in which": "an atom of Ti moves 3.25 Å", "top, eV": 3.06}, {"from": "D", "to": "B", "in which": "the guest moves 3.19 Å", "top, eV": 0.86}]}, "run_times": ["r²SCAN relaxation of the perfect supercell, in our DFT code (96 atoms): 67 s on 16 vCPUs (AMD EPYC).", "r²SCAN single points at the full cutoff, on the fine mesh with a search for lower electronic states, and on the coarse mesh, in our DFT code, 10 runs (95 to 96 atoms): 26 to 48 s each on one H100.", "single points in PBEsol, RPBE, optB86b-vdW, in our DFT code, 4 runs (95 to 96 atoms): 10 to 47 s each on one H100.", "relaxations of a reference crystal or molecule in each functional, in our DFT code, 8 runs (1 to 8 atoms): 6 to 78 s each on 8 vCPUs (AMD EPYC).", "a search for forms and paths with the learned potential PET-MAD-S 1.6, which only proposes structures (95 atoms): 917 s on 8 vCPUs (AMD EPYC).", "a stretch of the search for the lowest path, which is many r²SCAN relaxations and elastic bands, in our DFT code (95 atoms): 238 s on one H100.", "a search for single sites' forms with the learned potential PET-MAD-S 1.6, which only proposes structures, 2 runs (95 to 96 atoms): 93 to 288 s each on 4 vCPUs (AMD EPYC, Intel Xeon).", "r²SCAN relaxations of one site, in our DFT code, 2 runs (95 to 96 atoms): 77 to 184 s each on 8 vCPUs (AMD EPYC, AMD EPYC 9755)."]}